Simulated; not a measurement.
{"formula": "TmNi2P2", "space_group": "I4/mmm", "property": "pair of antisites", "of": {"defect": "Ni and Tm on each other's sites", "ends_as": "another defect, in which an exchanged atom lies far from the site that it was given", "charge": 0}, "method": {"name": "r²SCAN supercell, relaxed in a fixed cell", "program": "our DFT code", "known_error": "It wasn't checked against measurement; in our tests larger cells changed it by up to 0.52 eV, and may change it by more where the two atoms aren't neighbours or leave their sites."}, "notes": ["Two nearby atoms of unlike elements, from among Ni and Tm, were exchanged in a supercell of 60 atoms that repeats every 9.3 Å, and all atoms were relaxed in the fixed cell.", "The remaining notes are on the crystal's structure and ground state.", "Tm is calculated as trivalent, with its 4f electrons held in the core, so their moment and levels are left out. Its PAW file is pslibrary's, regenerated with an added f projector that was set by agreement with VASP."], "caution": "Some of these results are doubtful; see the notes after them.", "values": {"energy_to_exchange_two_nearby_atoms_eV": 6.23}, "structure": {"cell": {"a": 3.828, "c": 9.248}, "sites": [["Tm", "2a", 0, 0, 0], ["Ni", "4d", 0, 0.5, 0.25], ["P", "4e", 0, 0, 0.3773]], "relaxed_in": "r²SCAN", "starting_structure": "a calculated one from the Materials Project"}, "ground_state": {"method": "r²SCAN", "program": "our DFT code", "energy_above_hull_meV_per_atom": 0, "magnetic_order_without_4f_moments": "none"}, "notes_on_the_results": {"notes": ["The cheapest pair that stays exchanged is Ni–Tm (4.86 Å), whose exchange takes 6.23 eV.", "The exchanged Ni ends 1.1 Å from the site that it was given, so the energy is that of what the swap turns into, and not of a plain pair of antisites. The distances that shorten by 0.4 Å or more, to under 3.6 Å, are 1 Ni–Tm from 3.83 to 2.76 Å, 1 Ni–Tm from 3.83 to 3.00 Å, 3 Ni–P from 2.94 to 2.29 Å, 2 Ni–Ni from 3.00 to 2.51 Å, 2 Ni–P from 2.94 to 2.37 Å, 1 P–Tm from 3.94 to 3.06 Å and 8 more, which may include new bonds. In all, 1 Ni, 1 Tm and 1 P move by 0.9 to 1.6 Å.", "A learned potential (PET-OMat) gave DFT its first guess. It also pushed the atoms around this pair to look for other minima, and the lowest that it reached in that way led DFT to the form that counts. Also relaxed: Ni–Tm (4.86 Å) from its first guess, 0.73 eV higher. That comparison is only on the relaxation's coarser k-points. Ni–Tm (3.00 Å) doesn't count, since on relaxing one of the two atoms goes back to its own site. But the exchange of Ni–Tm (3.00 Å) then leaves another defect, with an atom of Ni 2.2 Å from the nearest Ni site. That takes only about 3.4 eV, on the relaxation's k-points and with no further check, so the crystal may disorder more easily than its swap suggests."]}, "run_times": {"this_property": ["The learned potential PET-OMat, relaxations of a supercell with an antisite pair, 2 runs (60 atoms, 1 defect position): 32 to 65 s each on 16 vCPUs (AMD EPYC).", "Our DFT code, r²SCAN relaxation in a fixed cell, 4 runs (60 atoms, 3×3×3 k-mesh): from 70 s (5 steps) to 5.4 min (17 steps) on 16 vCPUs (AMD EPYC), summing to 9.4 min.", "Our DFT code, r²SCAN single point, 7 runs (60 atoms): from 98 s (3×3×3 k-mesh, spin-polarised) to 5.9 min (180 k-points) on 16 vCPUs (AMD EPYC), summing to 17 min.", "Our DFT code, r²SCAN single point, 2 runs (5 atoms): 12 s (324 k-points) and 57 s (2,160 k-points) on 4 vCPUs (AMD EPYC).", "Together these used 7.7 vCPU-hours.", "Its runs, timed or not, include those on the perfect crystal."]}}